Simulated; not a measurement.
{"formula": "KCd(NO2)3", "space_group": "R3", "property": "Seebeck coefficient against doping and temperature", "of": {"carriers": "holes"}, "method": {"name": "Boltzmann equation at a constant relaxation time, on HSE06's bands with spin–orbit coupling, as our own script fitted them to its levels and r²SCAN's", "program": "The DFT code and BoltzTraP2 26.3.1", "known_error": "In our only tests with gaps over 1 eV in r²SCAN, on three oxides and TiCoSb, whose gaps reach 2.2 eV, it fell short of all 14 measured coefficients, typically by a third."}, "notes": ["BoltzTraP2 interpolated the bands from 219 k-points that symmetry leaves distinct, and misses further points near the edges by about 1 meV.", "Each mass is that of one parabolic band with as many holes and the same conductivity or Seebeck coefficient.", "The values without an axis are for grains of all orientations side by side.", "While one sign of carrier conducts, the coefficient depends on how the relaxation time changes with energy, and not on its length. The second set of values has scattering in proportion to the density of states, which in doped crystals missed measurements by more, nearly always falling short, and sometimes had the wrong sign.", "Doping only moves the Fermi level in the static crystal's bands, which is crude at 10²¹ per cm³. Phonon drag and polarons are left out, and whether the crystal can be so doped or so heated isn't calculated.", "The remaining notes are on the crystal's structure and ground state.", "The gap in r²SCAN is typically 20 to 30% too narrow, by our tests."], "caution": "Some of these results are doubtful; see the notes after them.", "structure": {"cell": {"a": 7.589, "c": 9.032}, "sites": [["K", "3a", 0, 0, 0], ["Cd", "3a", 0, 0, 0.4726], ["N", "9b", 0.1676, 0.3882, 0.317], ["O", "9b", -0.0004, 0.2331, 0.289], ["O", "9b", 0.1146, 0.7385, 0.4253]], "relaxed_in": "r²SCAN", "starting_structure": "a measured one from the Crystallography Open Database"}, "values": {"net_doping_per_cm3": [1e+18, 1e+19, 1e+20, 1e+21], "seebeck_coefficient_microvolt_per_K": {"300 K": [716, 517, 319, 122], "600 K": [769, 571, 372, 173], "900 K": [799, 601, 402, 203]}, "seebeck_coefficient_with_scattering_by_density_of_states_microvolt_per_K": {"300 K": [715, 517, 319, 125], "600 K": [771, 573, 375, 176], "900 K": [802, 603, 405, 205]}, "seebeck_coefficient_by_axis_microvolt_per_K": {"a": {"300 K": [716, 517, 319, 122], "600 K": [769, 570, 372, 173], "900 K": [798, 600, 401, 202]}, "c": {"300 K": [716, 518, 320, 123], "600 K": [770, 572, 374, 175], "900 K": [801, 603, 404, 205]}}, "conductivity_over_relaxation_time_1e18_per_ohm_m_s": {"300 K": [0.017, 0.17, 1.7, 16], "600 K": [0.016, 0.16, 1.6, 15], "900 K": [0.015, 0.15, 1.5, 15]}, "conductivity_over_relaxation_time_by_axis_1e18_per_ohm_m_s": {"a": {"300 K": [0.017, 0.17, 1.7, 16], "600 K": [0.016, 0.16, 1.6, 16], "900 K": [0.015, 0.15, 1.5, 15]}, "c": {"300 K": [0.016, 0.16, 1.6, 15], "600 K": [0.015, 0.15, 1.5, 15], "900 K": [0.014, 0.14, 1.4, 14]}}, "fermi_level_below_the_valence_band_top_eV": {"300 K": [-0.16, -0.1, -0.04, 0.04], "600 K": [-0.36, -0.24, -0.12, 0.02], "900 K": [-0.58, -0.4, -0.22, -0.02]}, "conductivity_mass_in_electron_masses": {"300 K": [1.7, 1.7, 1.7, 1.7], "600 K": [1.8, 1.8, 1.8, 1.8], "900 K": [1.9, 1.9, 1.9, 1.9]}, "seebeck_mass_in_electron_masses": {"300 K": [5.6, 5.6, 5.5, 4.6], "600 K": [4.2, 4.2, 4.2, 3.8], "900 K": [3.6, 3.6, 3.5, 3.3]}, "highest_power_factor_over_relaxation_time_1e10_W_per_m_K2_s": {"300 K": 27, "600 K": 46, "900 K": 60}, "doping_at_that_power_factor_per_cm3": {"300 K": 5e+20, "600 K": 1e+21, "900 K": 1e+21}, "seebeck_coefficient_at_that_power_factor_microvolt_per_K": {"300 K": 174, "600 K": 177, "900 K": 203}, "gap_of_these_bands_eV": 4.14}, "ground_state": {"method": "r²SCAN", "program": "dft", "energy_above_hull_meV_per_atom": 112, "magnetic_order": "none"}, "notes_on_the_results": {"notes": ["The bands are r²SCAN's, corrected by a fit to HSE06's own levels at 51 k-points. Near the edges the fit misses a point that is left out of it by about 1 meV, on average.", "The bands have a gap of 4.14 eV, against a gap of 2.68 eV in r²SCAN with spin–orbit coupling.", "Within 0.3 eV of their top, the valence bands have maxima at Γ (one valley, shared by 2 bands).", "The highest power factor is sought among the dopings of 10¹⁷ to 10²¹ per cm³ that give the coefficient the carriers' own sign, and leave the Fermi level within 0.5 eV of the gap. At 900 K it is still rising at one of those limits.", "The remaining notes are on the crystal's structure and ground state.", "Learned potentials relaxed some other structures of this formula and put them higher, and DFT didn't calculate them, so one may still be lower."]}, "run_times": {"this_property": ["r²SCAN+SOC single point with band energies, 4 runs (11 atoms, 54 k-points): from 7 s (bands at 37 k-points) to 59 s (bands at 172 k-points) on 16 vCPUs, summing to 88 s.", "r²SCAN+SOC single point with band energies (11 atoms, 54 k-points, bands at 4 k-points): 23 s on 4 vCPUs (Intel Xeon).", "Gaussian-process model of a hybrid's correction to the bands, 3 runs: 2 s each on 4 vCPUs (AMD EPYC), summing to 6 s.", "HSE06+SOC single point with band energies, 2 runs (11 atoms, 32 k-points, light settings): 2.5 min (bands at 19 k-points) and 2.6 min (bands at 24 k-points) on 16 vCPUs (Intel Xeon).", "BoltzTraP2, band interpolation and Boltzmann transport (11 atoms, 12 bands, 219 irreducible k-points): 10 s on 4 vCPUs (AMD EPYC).", "BoltzTraP2, band interpolation and search for valleys (11 atoms, 12 bands, 219 irreducible k-points): 4 s on 4 vCPUs (AMD EPYC).", "Together these used 1.8 vCPU-hours."]}}